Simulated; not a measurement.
{"formula": "Sc7Pd2Te2", "space_group": "Imm2", "property": "electric field gradients and quadrupole couplings", "method": {"name": "r²SCAN", "program": "our DFT code", "known_error": "In our tests on 74 crystals, none a known magnet or with a U, 83 quadrupole couplings lay typically 10% from the measured ones, but small ones can be far off, and in four salts with nearly degenerate d orbitals Fe's Mössbauer splittings were mostly 1.6 to 3 times too large."}, "notes": ["The gradients are for atoms at rest. Vzz is the tensor's principal value of largest size. A coupling is the size of eQVzz/h, for the isotope's tabulated quadrupole moment Q (Stone, IAEA, INDC(NDS)-0833, 2021). A site's number counts its element's sites in the structure's order.", "Spin–orbit coupling is left out, which can move the gradients at and beside Te. In our tests it moved some heavy elements' by next to nothing, and Bi's in Bi₂Se₃ by over half.", "The gradient at Pd is what is left of large parts that cancel. In our repeats of gradients over 0.3 × 10²¹ V/m² that passed our other checks, our DFT code's and VASP's sizes differed by over a quarter at 3 of 36 sites of Pd and 12 of 55 of Pt.", "The gradients are those of the magnetic state, whose order, uneven filling of the orbitals or slight distortion can give a site a gradient or an asymmetry that the structure's symmetry forbids. Where it makes a site's atoms differ, the largest is given. An NQR line leaves out the hyperfine field of that order, which would split it."], "caution": "Some of these results are doubtful; see the notes after them.", "structure": {"cell": {"a": 3.77, "b": 14.527, "c": 9.049}, "sites": [["Sc", "2a", 0, 0, 0], ["Sc", "4d", 0, 0.1293, 0.4123], ["Sc", "4d", 0, 0.3161, 0.6253], ["Sc", "4d", 0, 0.3566, 0.2659], ["Pd", "4d", 0, 0.2366, 0.9347], ["Te", "2a", 0, 0, 0.6622], ["Te", "2b", 0, 0.5, 0.7608]], "relaxed_in": "r²SCAN", "starting_structure": "a calculated one, made by putting other elements into a structure from the Materials Project or the Crystallography Open Database and relaxing it with the learned potential PET-OMat"}, "values": {"sites": {"Sc1": {"Vzz_1e21_V_per_m2": 2.25, "asymmetry": 0.49, "Vzz_axis": "along c (towards a neighbouring Te)", "isotope": "45Sc", "quadrupole_coupling_size_MHz": 12.0, "highest_NQR_line_MHz": 2.5}, "Sc2": {"Vzz_1e21_V_per_m2": -1.93, "asymmetry": 0.91, "Vzz_axis": "along b", "isotope": "45Sc", "quadrupole_coupling_size_MHz": 10.3, "highest_NQR_line_MHz": 2.01}, "Sc3": {"Vzz_1e21_V_per_m2": 2.5, "asymmetry": 0.04, "Vzz_axis": "at 69° to its shortest bond (to Pd)", "isotope": "45Sc", "quadrupole_coupling_size_MHz": 13.3, "highest_NQR_line_MHz": 2.85}, "Sc4": {"Vzz_1e21_V_per_m2": -0.6, "asymmetry": 0.98, "isotope": "45Sc", "quadrupole_coupling_size_MHz": 3.19, "highest_NQR_line_MHz": 0.613}, "Pd": {"Vzz_1e21_V_per_m2": 12.3, "asymmetry": 0.47, "isotope": "105Pd", "quadrupole_coupling_size_MHz": 196, "highest_NQR_line_MHz": 56.6}, "Te1": {"Vzz_1e21_V_per_m2": -9.23, "asymmetry": 0.17}, "Te2": {"Vzz_1e21_V_per_m2": -3.19, "asymmetry": 0.1}}}, "ground_state": {"method": "r²SCAN", "program": "our DFT code", "energy_above_hull_meV_per_atom": 10, "magnetic_order": "ferromagnetic", "kind_of_order_is_decided_in_this_method": false}, "notes_on_the_results": {"notes": ["At Pd, Te1 and Te2, a coarser mesh of k-points may change the gradient by up to a quarter, or by 0.04 × 10²¹ V/m² where it is small.", "Where the asymmetry is near 1, Vzz's sign and axis say little.", "The remaining notes are on the crystal's structure and ground state.", "The magnetic order is undecided, since the lowest states are too close to rank with confidence. DFT often gives a metal weak moments that the real one lacks, so this one's may not be real."]}, "run_times": {"this_property": ["Our DFT code, r²SCAN single point with electric field gradients, 2 runs (11 atoms, spin-polarised): 61 s (432 k-points) and 2.0 min (864 k-points) on 16 vCPUs (AMD EPYC)."]}}